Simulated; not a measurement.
{"series": "A molecule breaks one of a surface atom's bonds (the etchant: HCl; the proton's relay: none; the surface: Si(100)-(2×1), with one Cl on each dimer atom; the site: 1; the atom's end groups: Cl; the atom's bonds to the solid: 3; the kind of bond: one to the solid)", "what_changes": "the atom's replaced neighbours, and where an atom has unlike bonds the one that breaks", "about": "These values are gathered from the members' own records, and the series may have further members that aren't given here. A pair of members is compared in the methods that have both. The methods disagree on it if two put it in opposite orders, each by more than any stated margin, and it's otherwise too close to tell if one is within that margin. Signs are counted likewise. A percentage is null where the mean size is within the margin. Agreement between methods doesn't show that they're right.", "quantities": [{"quantity": "the barrier from the lowest earlier minimum on the surface to the saddle, in eV", "methods_and_checks": [{"for": ["1 Ge, bond to *SiCl (a dimer bond)", "2 Ge, bond to *SiCl (a dimer bond)", "3 Ge, bond to *GeCl (a dimer bond)"], "about": "Plane-wave PAW DFT on slabs in the DFT code, with no zero-point terms. A learned potential proposed the structures, r²SCAN+rVV10 converged them, and any other method is a single point on those. Where 17 saddles from the same search were set against experiments, mostly for small molecules on silicon and metals, r²SCAN+rVV10's energy from the gas was off by 0.38 eV on average (70% of their mean size), and too low in 16. Against seven measured activation energies of eliminations from silanes, halodisilanes and germanes in the gas, r²SCAN+rVV10 with zero-point terms was off by 0.18 eV on average (8%), and missed our mark on the changes between like reactions (0.28 eV off, or about 100% of their mean size). On those molecules ωB97M-V (7%) and CCSD(T) (5%) met our marks. The highest step of one atom's removal didn't predict the measured activation energies of eight whole etches of Si and SiO₂, and missed our mark. Three of those, all by halogens or their atoms, had a stage for which no path to a stable product was found, and the other five were off by 0.8 eV on average (about 80%). RPBE has no dispersion term, so can put a state that dispersion binds, as it does a large adsorbed molecule, far too high. The methods' agreement is therefore also counted without it."}, {"for": ["none, bond to *Si (a back bond)", "none, bond to *SiCl (a dimer bond)"], "about": "Plane-wave PAW DFT on slabs in the DFT code, with no zero-point terms. A learned potential proposed the structures, r²SCAN+rVV10 converged them, and any other method is a single point on those. Where 17 saddles from the same search were set against experiments, mostly for small molecules on silicon and metals, r²SCAN+rVV10's energy from the gas was off by 0.38 eV on average (70% of their mean size), and too low in 16. Against seven measured activation energies of eliminations from silanes, halodisilanes and germanes in the gas, r²SCAN+rVV10 with zero-point terms was off by 0.18 eV on average (8%), and missed our mark on the changes between like reactions (0.28 eV off, or about 100% of their mean size). On those molecules ωB97M-V (7%) and CCSD(T) (5%) met our marks. The highest step of one atom's removal didn't predict the measured activation energies of eight whole etches of Si and SiO₂, and missed our mark. Three of those, all by halogens or their atoms, had a stage for which no path to a stable product was found, and the other five were off by 0.8 eV on average (about 80%). RPBE has no dispersion term, so can put a state that dispersion binds, as it does a large adsorbed molecule, far too high. The methods' agreement is therefore also counted without it. A value “on a cluster” is a hybrid's on the slab, corrected to the named method on a cluster that is cut from it, and so isn't independent of that hybrid's."}], "members": [{"member": "1 Ge, bond to *SiCl (a dimer bond)", "note": "Its own record lists a doubt.", "r²SCAN+rVV10": 1.68, "HSE06-D3(BJ)": 1.84, "rev-vdW-DF2": 1.59, "RPBE": 2.28, "ωB97M-V": 1.9}, {"member": "2 Ge, bond to *SiCl (a dimer bond)", "note": "No path was found."}, {"member": "3 Ge, bond to *GeCl (a dimer bond)", "r²SCAN+rVV10": 1.72, "HSE06-D3(BJ)": 1.87, "rev-vdW-DF2": 1.62, "RPBE": 2.3, "ωB97M-V": 1.96}, {"member": "none, bond to *Si (a back bond)", "r²SCAN+rVV10": 1.65, "CCSD(T) on a cluster": 1.9, "HSE06-D3(BJ)": 1.71, "rev-vdW-DF2": 1.53, "RPBE": 2.2, "ωB97M-V": 1.81}, {"member": "none, bond to *SiCl (a dimer bond)", "note": "Its own record lists a doubt.", "r²SCAN+rVV10": 1.67, "CCSD(T) on a cluster": 1.94, "HSE06-D3(BJ)": 1.83, "rev-vdW-DF2": 1.58, "RPBE": 2.27, "ωB97M-V": 1.89}], "agreement": {"margin": 0.03, "all methods but RPBE and CCSD(T) on a cluster": {"on_each_member's_sign": {"agree": 4, "disagree": 0}, "on_each_pair's_order": {"agree": 2, "disagree": 0, "too_close_to_tell": 4}}, "all methods": {"on_each_member's_sign": {"agree": 4, "disagree": 0}, "on_each_pair's_order": {"agree": 1, "disagree": 0, "too_close_to_tell": 5}}, "HSE06-D3(BJ) against r²SCAN+rVV10": {"on_each_member's_sign": {"agree": 4, "disagree": 0}, "on_each_pair's_order": {"agree": 2, "disagree": 0, "too_close_to_tell": 4}, "mean_difference": 0.133, "mean_absolute_difference_as_percent_of_the_mean_size": 7.9, "mean_absolute_difference_in_changes_between_members_as_percent_of_their_mean_size": 140.9}, "rev-vdW-DF2 against r²SCAN+rVV10": {"on_each_member's_sign": {"agree": 4, "disagree": 0}, "on_each_pair's_order": {"agree": 2, "disagree": 0, "too_close_to_tell": 4}, "mean_difference": -0.1, "mean_absolute_difference_as_percent_of_the_mean_size": 6.0, "mean_absolute_difference_in_changes_between_members_as_percent_of_their_mean_size": 45.5}, "ωB97M-V against r²SCAN+rVV10": {"on_each_member's_sign": {"agree": 4, "disagree": 0}, "on_each_pair's_order": {"agree": 3, "disagree": 0, "too_close_to_tell": 3}, "mean_difference": 0.21, "mean_absolute_difference_as_percent_of_the_mean_size": 12.5, "mean_absolute_difference_in_changes_between_members_as_percent_of_their_mean_size": 109.1}, "RPBE against r²SCAN+rVV10": {"on_each_member's_sign": {"agree": 4, "disagree": 0}, "on_each_pair's_order": {"agree": 1, "disagree": 0, "too_close_to_tell": 5}, "mean_difference": 0.583, "mean_absolute_difference_as_percent_of_the_mean_size": 34.7, "mean_absolute_difference_in_changes_between_members_as_percent_of_their_mean_size": 77.3}, "CCSD(T) on a cluster against r²SCAN+rVV10": {"on_each_member's_sign": {"agree": 2, "disagree": 0}, "on_each_pair's_order": {"agree": 0, "disagree": 0, "too_close_to_tell": 1}, "mean_difference": 0.26, "mean_absolute_difference_as_percent_of_the_mean_size": 15.7, "mean_absolute_difference_in_changes_between_members_as_percent_of_their_mean_size": null}}}, {"quantity": "the largest rise on the whole way from the reactants to the products, any desorption included, in eV", "methods_and_checks": [{"for": ["1 Ge, bond to *SiCl (a dimer bond)", "2 Ge, bond to *SiCl (a dimer bond)", "3 Ge, bond to *GeCl (a dimer bond)"], "about": "Plane-wave PAW DFT on slabs in the DFT code, with no zero-point terms. A learned potential proposed the structures, r²SCAN+rVV10 converged them, and any other method is a single point on those. Where 17 saddles from the same search were set against experiments, mostly for small molecules on silicon and metals, r²SCAN+rVV10's energy from the gas was off by 0.38 eV on average (70% of their mean size), and too low in 16. Against seven measured activation energies of eliminations from silanes, halodisilanes and germanes in the gas, r²SCAN+rVV10 with zero-point terms was off by 0.18 eV on average (8%), and missed our mark on the changes between like reactions (0.28 eV off, or about 100% of their mean size). On those molecules ωB97M-V (7%) and CCSD(T) (5%) met our marks. The highest step of one atom's removal didn't predict the measured activation energies of eight whole etches of Si and SiO₂, and missed our mark. Three of those, all by halogens or their atoms, had a stage for which no path to a stable product was found, and the other five were off by 0.8 eV on average (about 80%). RPBE has no dispersion term, so can put a state that dispersion binds, as it does a large adsorbed molecule, far too high. The methods' agreement is therefore also counted without it."}, {"for": ["none, bond to *Si (a back bond)", "none, bond to *SiCl (a dimer bond)"], "about": "Plane-wave PAW DFT on slabs in the DFT code, with no zero-point terms. A learned potential proposed the structures, r²SCAN+rVV10 converged them, and any other method is a single point on those. Where 17 saddles from the same search were set against experiments, mostly for small molecules on silicon and metals, r²SCAN+rVV10's energy from the gas was off by 0.38 eV on average (70% of their mean size), and too low in 16. Against seven measured activation energies of eliminations from silanes, halodisilanes and germanes in the gas, r²SCAN+rVV10 with zero-point terms was off by 0.18 eV on average (8%), and missed our mark on the changes between like reactions (0.28 eV off, or about 100% of their mean size). On those molecules ωB97M-V (7%) and CCSD(T) (5%) met our marks. The highest step of one atom's removal didn't predict the measured activation energies of eight whole etches of Si and SiO₂, and missed our mark. Three of those, all by halogens or their atoms, had a stage for which no path to a stable product was found, and the other five were off by 0.8 eV on average (about 80%). RPBE has no dispersion term, so can put a state that dispersion binds, as it does a large adsorbed molecule, far too high. The methods' agreement is therefore also counted without it. A value “on a cluster” is a hybrid's on the slab, corrected to the named method on a cluster that is cut from it, and so isn't independent of that hybrid's."}], "members": [{"member": "1 Ge, bond to *SiCl (a dimer bond)", "note": "Its own record lists a doubt.", "r²SCAN+rVV10": 1.68, "HSE06-D3(BJ)": 1.84, "rev-vdW-DF2": 1.59, "RPBE": 2.33, "ωB97M-V": 1.9}, {"member": "2 Ge, bond to *SiCl (a dimer bond)", "note": "No path was found."}, {"member": "3 Ge, bond to *GeCl (a dimer bond)", "r²SCAN+rVV10": 1.72, "HSE06-D3(BJ)": 1.87, "rev-vdW-DF2": 1.62, "RPBE": 2.3, "ωB97M-V": 1.96}, {"member": "none, bond to *Si (a back bond)", "r²SCAN+rVV10": 1.65, "CCSD(T) on a cluster": 1.9, "HSE06-D3(BJ)": 1.71, "rev-vdW-DF2": 1.53, "RPBE": 2.28, "ωB97M-V": 1.81}, {"member": "none, bond to *SiCl (a dimer bond)", "note": "Its own record lists a doubt.", "r²SCAN+rVV10": 1.67, "CCSD(T) on a cluster": 1.94, "HSE06-D3(BJ)": 1.83, "rev-vdW-DF2": 1.58, "RPBE": 2.32, "ωB97M-V": 1.89}], "agreement": {"margin": 0.03, "all methods but RPBE and CCSD(T) on a cluster": {"on_each_member's_sign": {"agree": 4, "disagree": 0}, "on_each_pair's_order": {"agree": 2, "disagree": 0, "too_close_to_tell": 4}}, "all methods": {"on_each_member's_sign": {"agree": 4, "disagree": 0}, "on_each_pair's_order": {"agree": 0, "disagree": 0, "too_close_to_tell": 6}}, "HSE06-D3(BJ) against r²SCAN+rVV10": {"on_each_member's_sign": {"agree": 4, "disagree": 0}, "on_each_pair's_order": {"agree": 2, "disagree": 0, "too_close_to_tell": 4}, "mean_difference": 0.133, "mean_absolute_difference_as_percent_of_the_mean_size": 7.9, "mean_absolute_difference_in_changes_between_members_as_percent_of_their_mean_size": 140.9}, "rev-vdW-DF2 against r²SCAN+rVV10": {"on_each_member's_sign": {"agree": 4, "disagree": 0}, "on_each_pair's_order": {"agree": 2, "disagree": 0, "too_close_to_tell": 4}, "mean_difference": -0.1, "mean_absolute_difference_as_percent_of_the_mean_size": 6.0, "mean_absolute_difference_in_changes_between_members_as_percent_of_their_mean_size": 45.5}, "ωB97M-V against r²SCAN+rVV10": {"on_each_member's_sign": {"agree": 4, "disagree": 0}, "on_each_pair's_order": {"agree": 3, "disagree": 0, "too_close_to_tell": 3}, "mean_difference": 0.21, "mean_absolute_difference_as_percent_of_the_mean_size": 12.5, "mean_absolute_difference_in_changes_between_members_as_percent_of_their_mean_size": 109.1}, "RPBE against r²SCAN+rVV10": {"on_each_member's_sign": {"agree": 4, "disagree": 0}, "on_each_pair's_order": {"agree": 0, "disagree": 0, "too_close_to_tell": 6}, "mean_difference": 0.627, "mean_absolute_difference_as_percent_of_the_mean_size": 37.4, "mean_absolute_difference_in_changes_between_members_as_percent_of_their_mean_size": 104.5}, "CCSD(T) on a cluster against r²SCAN+rVV10": {"on_each_member's_sign": {"agree": 2, "disagree": 0}, "on_each_pair's_order": {"agree": 0, "disagree": 0, "too_close_to_tell": 1}, "mean_difference": 0.26, "mean_absolute_difference_as_percent_of_the_mean_size": 15.7, "mean_absolute_difference_in_changes_between_members_as_percent_of_their_mean_size": null}}}, {"quantity": "the saddle's energy from the gas, in eV", "methods_and_checks": [{"for": ["1 Ge, bond to *SiCl (a dimer bond)", "2 Ge, bond to *SiCl (a dimer bond)", "3 Ge, bond to *GeCl (a dimer bond)"], "about": "Plane-wave PAW DFT on slabs in the DFT code, with no zero-point terms. A learned potential proposed the structures, r²SCAN+rVV10 converged them, and any other method is a single point on those. Where 17 saddles from the same search were set against experiments, mostly for small molecules on silicon and metals, r²SCAN+rVV10's energy from the gas was off by 0.38 eV on average (70% of their mean size), and too low in 16. Against seven measured activation energies of eliminations from silanes, halodisilanes and germanes in the gas, r²SCAN+rVV10 with zero-point terms was off by 0.18 eV on average (8%), and missed our mark on the changes between like reactions (0.28 eV off, or about 100% of their mean size). On those molecules ωB97M-V (7%) and CCSD(T) (5%) met our marks. The highest step of one atom's removal didn't predict the measured activation energies of eight whole etches of Si and SiO₂, and missed our mark. Three of those, all by halogens or their atoms, had a stage for which no path to a stable product was found, and the other five were off by 0.8 eV on average (about 80%). RPBE has no dispersion term, so can put a state that dispersion binds, as it does a large adsorbed molecule, far too high. The methods' agreement is therefore also counted without it."}, {"for": ["none, bond to *Si (a back bond)", "none, bond to *SiCl (a dimer bond)"], "about": "Plane-wave PAW DFT on slabs in the DFT code, with no zero-point terms. A learned potential proposed the structures, r²SCAN+rVV10 converged them, and any other method is a single point on those. Where 17 saddles from the same search were set against experiments, mostly for small molecules on silicon and metals, r²SCAN+rVV10's energy from the gas was off by 0.38 eV on average (70% of their mean size), and too low in 16. Against seven measured activation energies of eliminations from silanes, halodisilanes and germanes in the gas, r²SCAN+rVV10 with zero-point terms was off by 0.18 eV on average (8%), and missed our mark on the changes between like reactions (0.28 eV off, or about 100% of their mean size). On those molecules ωB97M-V (7%) and CCSD(T) (5%) met our marks. The highest step of one atom's removal didn't predict the measured activation energies of eight whole etches of Si and SiO₂, and missed our mark. Three of those, all by halogens or their atoms, had a stage for which no path to a stable product was found, and the other five were off by 0.8 eV on average (about 80%). RPBE has no dispersion term, so can put a state that dispersion binds, as it does a large adsorbed molecule, far too high. The methods' agreement is therefore also counted without it. A value “on a cluster” is a hybrid's on the slab, corrected to the named method on a cluster that is cut from it, and so isn't independent of that hybrid's."}], "members": [{"member": "1 Ge, bond to *SiCl (a dimer bond)", "note": "Its own record lists a doubt.", "r²SCAN+rVV10": 1.53, "HSE06-D3(BJ)": 1.67, "rev-vdW-DF2": 1.45, "RPBE": 2.33, "ωB97M-V": 1.75}, {"member": "2 Ge, bond to *SiCl (a dimer bond)", "note": "No path was found."}, {"member": "3 Ge, bond to *GeCl (a dimer bond)", "r²SCAN+rVV10": 1.54, "HSE06-D3(BJ)": 1.68, "rev-vdW-DF2": 1.45, "RPBE": 2.32, "ωB97M-V": 1.79}, {"member": "none, bond to *Si (a back bond)", "r²SCAN+rVV10": 1.49, "CCSD(T) on a cluster": 1.74, "HSE06-D3(BJ)": 1.54, "rev-vdW-DF2": 1.39, "RPBE": 2.28, "ωB97M-V": 1.66}, {"member": "none, bond to *SiCl (a dimer bond)", "note": "Its own record lists a doubt.", "r²SCAN+rVV10": 1.51, "CCSD(T) on a cluster": 1.79, "HSE06-D3(BJ)": 1.66, "rev-vdW-DF2": 1.44, "RPBE": 2.32, "ωB97M-V": 1.74}], "agreement": {"margin": 0.03, "all methods but RPBE and CCSD(T) on a cluster": {"on_each_member's_sign": {"agree": 4, "disagree": 0}, "on_each_pair's_order": {"agree": 2, "disagree": 0, "too_close_to_tell": 4}}, "all methods": {"on_each_member's_sign": {"agree": 4, "disagree": 0}, "on_each_pair's_order": {"agree": 2, "disagree": 0, "too_close_to_tell": 4}}, "HSE06-D3(BJ) against r²SCAN+rVV10": {"on_each_member's_sign": {"agree": 4, "disagree": 0}, "on_each_pair's_order": {"agree": 2, "disagree": 0, "too_close_to_tell": 4}, "mean_difference": 0.12, "mean_absolute_difference_as_percent_of_the_mean_size": 7.9, "mean_absolute_difference_in_changes_between_members_as_percent_of_their_mean_size": null}, "rev-vdW-DF2 against r²SCAN+rVV10": {"on_each_member's_sign": {"agree": 4, "disagree": 0}, "on_each_pair's_order": {"agree": 2, "disagree": 0, "too_close_to_tell": 4}, "mean_difference": -0.085, "mean_absolute_difference_as_percent_of_the_mean_size": 5.6, "mean_absolute_difference_in_changes_between_members_as_percent_of_their_mean_size": null}, "ωB97M-V against r²SCAN+rVV10": {"on_each_member's_sign": {"agree": 4, "disagree": 0}, "on_each_pair's_order": {"agree": 2, "disagree": 0, "too_close_to_tell": 4}, "mean_difference": 0.217, "mean_absolute_difference_as_percent_of_the_mean_size": 14.3, "mean_absolute_difference_in_changes_between_members_as_percent_of_their_mean_size": null}, "RPBE against r²SCAN+rVV10": {"on_each_member's_sign": {"agree": 4, "disagree": 0}, "on_each_pair's_order": {"agree": 2, "disagree": 0, "too_close_to_tell": 4}, "mean_difference": 0.795, "mean_absolute_difference_as_percent_of_the_mean_size": 52.4, "mean_absolute_difference_in_changes_between_members_as_percent_of_their_mean_size": null}, "CCSD(T) on a cluster against r²SCAN+rVV10": {"on_each_member's_sign": {"agree": 2, "disagree": 0}, "on_each_pair's_order": {"agree": 0, "disagree": 0, "too_close_to_tell": 1}, "mean_difference": 0.265, "mean_absolute_difference_as_percent_of_the_mean_size": 17.7, "mean_absolute_difference_in_changes_between_members_as_percent_of_their_mean_size": null}}}, {"quantity": "the adsorption energy, in eV", "methods_and_checks": [{"for": ["1 Ge, bond to *SiCl (a dimer bond)", "2 Ge, bond to *SiCl (a dimer bond)", "3 Ge, bond to *GeCl (a dimer bond)"], "about": "Plane-wave PAW DFT on slabs in the DFT code, with no zero-point terms. A learned potential proposed the structures, r²SCAN+rVV10 converged them, and any other method is a single point on those. Where 17 saddles from the same search were set against experiments, mostly for small molecules on silicon and metals, r²SCAN+rVV10's energy from the gas was off by 0.38 eV on average (70% of their mean size), and too low in 16. Against seven measured activation energies of eliminations from silanes, halodisilanes and germanes in the gas, r²SCAN+rVV10 with zero-point terms was off by 0.18 eV on average (8%), and missed our mark on the changes between like reactions (0.28 eV off, or about 100% of their mean size). On those molecules ωB97M-V (7%) and CCSD(T) (5%) met our marks. The highest step of one atom's removal didn't predict the measured activation energies of eight whole etches of Si and SiO₂, and missed our mark. Three of those, all by halogens or their atoms, had a stage for which no path to a stable product was found, and the other five were off by 0.8 eV on average (about 80%). RPBE has no dispersion term, so can put a state that dispersion binds, as it does a large adsorbed molecule, far too high. The methods' agreement is therefore also counted without it."}, {"for": ["none, bond to *Si (a back bond)", "none, bond to *SiCl (a dimer bond)"], "about": "Plane-wave PAW DFT on slabs in the DFT code, with no zero-point terms. A learned potential proposed the structures, r²SCAN+rVV10 converged them, and any other method is a single point on those. Where 17 saddles from the same search were set against experiments, mostly for small molecules on silicon and metals, r²SCAN+rVV10's energy from the gas was off by 0.38 eV on average (70% of their mean size), and too low in 16. Against seven measured activation energies of eliminations from silanes, halodisilanes and germanes in the gas, r²SCAN+rVV10 with zero-point terms was off by 0.18 eV on average (8%), and missed our mark on the changes between like reactions (0.28 eV off, or about 100% of their mean size). On those molecules ωB97M-V (7%) and CCSD(T) (5%) met our marks. The highest step of one atom's removal didn't predict the measured activation energies of eight whole etches of Si and SiO₂, and missed our mark. Three of those, all by halogens or their atoms, had a stage for which no path to a stable product was found, and the other five were off by 0.8 eV on average (about 80%). RPBE has no dispersion term, so can put a state that dispersion binds, as it does a large adsorbed molecule, far too high. The methods' agreement is therefore also counted without it. A value “on a cluster” is a hybrid's on the slab, corrected to the named method on a cluster that is cut from it, and so isn't independent of that hybrid's."}], "members": [{"member": "1 Ge, bond to *SiCl (a dimer bond)", "note": "Its own record lists a doubt.", "r²SCAN+rVV10": -0.15, "HSE06-D3(BJ)": -0.17, "rev-vdW-DF2": -0.14, "RPBE": 0.05, "ωB97M-V": -0.15}, {"member": "2 Ge, bond to *SiCl (a dimer bond)", "r²SCAN+rVV10": -0.15, "HSE06-D3(BJ)": -0.17, "rev-vdW-DF2": -0.14, "RPBE": 0.05, "ωB97M-V": -0.15}, {"member": "3 Ge, bond to *GeCl (a dimer bond)", "r²SCAN+rVV10": -0.18, "HSE06-D3(BJ)": -0.2, "rev-vdW-DF2": -0.17, "RPBE": 0.02, "ωB97M-V": -0.17}, {"member": "none, bond to *Si (a back bond)", "r²SCAN+rVV10": -0.16, "CCSD(T) on a cluster": -0.15, "HSE06-D3(BJ)": -0.16, "rev-vdW-DF2": -0.14, "RPBE": 0.07, "ωB97M-V": -0.16}, {"member": "none, bond to *SiCl (a dimer bond)", "note": "Its own record lists a doubt.", "r²SCAN+rVV10": -0.15, "CCSD(T) on a cluster": -0.15, "HSE06-D3(BJ)": -0.17, "rev-vdW-DF2": -0.14, "RPBE": 0.04, "ωB97M-V": -0.15}], "agreement": {"margin": 0.03, "all methods but RPBE and CCSD(T) on a cluster": {"on_each_member's_sign": {"agree": 5, "disagree": 0}, "on_each_pair's_order": {"agree": 0, "disagree": 0, "too_close_to_tell": 10}}, "all methods": {"on_each_member's_sign": {"agree": 0, "disagree": 4, "too_close_to_tell": 1}, "on_each_pair's_order": {"agree": 0, "disagree": 0, "too_close_to_tell": 10}}, "HSE06-D3(BJ) against r²SCAN+rVV10": {"on_each_member's_sign": {"agree": 5, "disagree": 0}, "on_each_pair's_order": {"agree": 0, "disagree": 0, "too_close_to_tell": 10}, "mean_difference": -0.016, "mean_absolute_difference_as_percent_of_the_mean_size": 10.1, "mean_absolute_difference_in_changes_between_members_as_percent_of_their_mean_size": null}, "rev-vdW-DF2 against r²SCAN+rVV10": {"on_each_member's_sign": {"agree": 5, "disagree": 0}, "on_each_pair's_order": {"agree": 0, "disagree": 0, "too_close_to_tell": 10}, "mean_difference": 0.012, "mean_absolute_difference_as_percent_of_the_mean_size": 7.6, "mean_absolute_difference_in_changes_between_members_as_percent_of_their_mean_size": null}, "ωB97M-V against r²SCAN+rVV10": {"on_each_member's_sign": {"agree": 5, "disagree": 0}, "on_each_pair's_order": {"agree": 0, "disagree": 0, "too_close_to_tell": 10}, "mean_difference": 0.002, "mean_absolute_difference_as_percent_of_the_mean_size": 1.3, "mean_absolute_difference_in_changes_between_members_as_percent_of_their_mean_size": null}, "RPBE against r²SCAN+rVV10": {"on_each_member's_sign": {"agree": 0, "disagree": 4, "too_close_to_tell": 1}, "on_each_pair's_order": {"agree": 0, "disagree": 0, "too_close_to_tell": 10}, "mean_difference": 0.204, "mean_absolute_difference_as_percent_of_the_mean_size": 129.1, "mean_absolute_difference_in_changes_between_members_as_percent_of_their_mean_size": null}, "CCSD(T) on a cluster against r²SCAN+rVV10": {"on_each_member's_sign": {"agree": 2, "disagree": 0}, "on_each_pair's_order": {"agree": 0, "disagree": 0, "too_close_to_tell": 1}, "mean_difference": 0.005, "mean_absolute_difference_as_percent_of_the_mean_size": 3.2, "mean_absolute_difference_in_changes_between_members_as_percent_of_their_mean_size": null}}}, {"quantity": "the reaction energy, in eV", "methods_and_checks": [{"for": ["1 Ge, bond to *SiCl (a dimer bond)", "2 Ge, bond to *SiCl (a dimer bond)", "3 Ge, bond to *GeCl (a dimer bond)"], "about": "Plane-wave PAW DFT on slabs in the DFT code, with no zero-point terms. A learned potential proposed the structures, r²SCAN+rVV10 converged them, and any other method is a single point on those. Where 17 saddles from the same search were set against experiments, mostly for small molecules on silicon and metals, r²SCAN+rVV10's energy from the gas was off by 0.38 eV on average (70% of their mean size), and too low in 16. Against seven measured activation energies of eliminations from silanes, halodisilanes and germanes in the gas, r²SCAN+rVV10 with zero-point terms was off by 0.18 eV on average (8%), and missed our mark on the changes between like reactions (0.28 eV off, or about 100% of their mean size). On those molecules ωB97M-V (7%) and CCSD(T) (5%) met our marks. The highest step of one atom's removal didn't predict the measured activation energies of eight whole etches of Si and SiO₂, and missed our mark. Three of those, all by halogens or their atoms, had a stage for which no path to a stable product was found, and the other five were off by 0.8 eV on average (about 80%). RPBE has no dispersion term, so can put a state that dispersion binds, as it does a large adsorbed molecule, far too high. The methods' agreement is therefore also counted without it."}, {"for": ["none, bond to *Si (a back bond)", "none, bond to *SiCl (a dimer bond)"], "about": "Plane-wave PAW DFT on slabs in the DFT code, with no zero-point terms. A learned potential proposed the structures, r²SCAN+rVV10 converged them, and any other method is a single point on those. Where 17 saddles from the same search were set against experiments, mostly for small molecules on silicon and metals, r²SCAN+rVV10's energy from the gas was off by 0.38 eV on average (70% of their mean size), and too low in 16. Against seven measured activation energies of eliminations from silanes, halodisilanes and germanes in the gas, r²SCAN+rVV10 with zero-point terms was off by 0.18 eV on average (8%), and missed our mark on the changes between like reactions (0.28 eV off, or about 100% of their mean size). On those molecules ωB97M-V (7%) and CCSD(T) (5%) met our marks. The highest step of one atom's removal didn't predict the measured activation energies of eight whole etches of Si and SiO₂, and missed our mark. Three of those, all by halogens or their atoms, had a stage for which no path to a stable product was found, and the other five were off by 0.8 eV on average (about 80%). RPBE has no dispersion term, so can put a state that dispersion binds, as it does a large adsorbed molecule, far too high. The methods' agreement is therefore also counted without it. A value “on a cluster” is a hybrid's on the slab, corrected to the named method on a cluster that is cut from it, and so isn't independent of that hybrid's."}], "members": [{"member": "1 Ge, bond to *SiCl (a dimer bond)", "note": "Its own record lists a doubt. It's to the lowest product found. The path's own is -0.12 eV in r²SCAN+rVV10. ", "r²SCAN+rVV10": -0.36, "HSE06-D3(BJ)": -0.34, "rev-vdW-DF2": -0.26, "RPBE": 0.68, "ωB97M-V": -0.52}, {"member": "2 Ge, bond to *SiCl (a dimer bond)", "note": "It's to the lowest product found. The first search's product gives -0.13 eV in r²SCAN+rVV10. ", "r²SCAN+rVV10": -0.34, "HSE06-D3(BJ)": -0.32, "rev-vdW-DF2": -0.24, "RPBE": 0.7, "ωB97M-V": -0.51}, {"member": "3 Ge, bond to *GeCl (a dimer bond)", "note": "It's to the lowest product found. The path's own is +0.05 eV in r²SCAN+rVV10. ", "r²SCAN+rVV10": -0.17, "HSE06-D3(BJ)": -0.16, "rev-vdW-DF2": -0.07, "RPBE": 0.85, "ωB97M-V": -0.31}, {"member": "none, bond to *Si (a back bond)", "r²SCAN+rVV10": 0.13, "CCSD(T) on a cluster": 0.15, "HSE06-D3(BJ)": 0.21, "rev-vdW-DF2": 0.17, "RPBE": 0.96, "ωB97M-V": 0.03}, {"member": "none, bond to *SiCl (a dimer bond)", "note": "Its own record lists a doubt. It's to the lowest product found. The path's own is -0.10 eV in r²SCAN+rVV10. ", "r²SCAN+rVV10": -0.37, "CCSD(T) on a cluster": -0.43, "HSE06-D3(BJ)": -0.35, "rev-vdW-DF2": -0.28, "RPBE": 0.66, "ωB97M-V": -0.53}], "agreement": {"margin": 0.03, "all methods but RPBE and CCSD(T) on a cluster": {"on_each_member's_sign": {"agree": 4, "disagree": 0, "too_close_to_tell": 1}, "on_each_pair's_order": {"agree": 7, "disagree": 0, "too_close_to_tell": 3}}, "all methods": {"on_each_member's_sign": {"agree": 0, "disagree": 4, "too_close_to_tell": 1}, "on_each_pair's_order": {"agree": 7, "disagree": 0, "too_close_to_tell": 3}}, "HSE06-D3(BJ) against r²SCAN+rVV10": {"on_each_member's_sign": {"agree": 5, "disagree": 0}, "on_each_pair's_order": {"agree": 7, "disagree": 0, "too_close_to_tell": 3}, "mean_difference": 0.03, "mean_absolute_difference_as_percent_of_the_mean_size": 10.9, "mean_absolute_difference_in_changes_between_members_as_percent_of_their_mean_size": 11.8}, "rev-vdW-DF2 against r²SCAN+rVV10": {"on_each_member's_sign": {"agree": 5, "disagree": 0}, "on_each_pair's_order": {"agree": 7, "disagree": 0, "too_close_to_tell": 3}, "mean_difference": 0.086, "mean_absolute_difference_as_percent_of_the_mean_size": 31.4, "mean_absolute_difference_in_changes_between_members_as_percent_of_their_mean_size": 10.9}, "ωB97M-V against r²SCAN+rVV10": {"on_each_member's_sign": {"agree": 4, "disagree": 0, "too_close_to_tell": 1}, "on_each_pair's_order": {"agree": 7, "disagree": 0, "too_close_to_tell": 3}, "mean_difference": -0.146, "mean_absolute_difference_as_percent_of_the_mean_size": 53.3, "mean_absolute_difference_in_changes_between_members_as_percent_of_their_mean_size": 13.4}, "RPBE against r²SCAN+rVV10": {"on_each_member's_sign": {"agree": 1, "disagree": 4}, "on_each_pair's_order": {"agree": 7, "disagree": 0, "too_close_to_tell": 3}, "mean_difference": 0.992, "mean_absolute_difference_as_percent_of_the_mean_size": 362.0, "mean_absolute_difference_in_changes_between_members_as_percent_of_their_mean_size": 37.0}, "CCSD(T) on a cluster against r²SCAN+rVV10": {"on_each_member's_sign": {"agree": 2, "disagree": 0}, "on_each_pair's_order": {"agree": 1, "disagree": 0}, "mean_difference": -0.02, "mean_absolute_difference_as_percent_of_the_mean_size": 16.0, "mean_absolute_difference_in_changes_between_members_as_percent_of_their_mean_size": 16.0}}}]}